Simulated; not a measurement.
{"formula": "PdIrTeO6", "space_group": "P-31c", "property": "magnetic moments under pressure", "method": {"name": "r²SCAN, from cells of slightly less and more volume with the shape and atoms relaxed, at 0 K", "program": "The DFT code (and the DFT code for the ground state's spin–orbit coupling)", "known_error": "In our tests of r²SCAN on three strongly magnetic metals, the net moment's fall with pressure was within 12% of the measured one in two of them, but three times too small in YFe₂, and in 29 crystals whose d ln m/d ln V was 1 or more, another meta-GGA found no magnetic order in half, and typically differed by a factor of two in the rest."}, "notes": ["The values leave out spin–orbit coupling.", "The remaining notes are on the crystal's structure and ground state.", "Without a U, r²SCAN can turn an insulating oxide or halide with moments into a metal.", "r²SCAN can give a metal moments that are too large, or that the real one lacks, and can choose the wrong order."], "values": {"log_moment_slope_with_log_volume": null, "hydrostatic_bulk_modulus_GPa": 122}, "structure": {"cell": {"a": 5.199, "c": 9.028}, "sites": [["Pd", "2b", 0, 0, 0], ["Ir", "2c", "1/3", "2/3", 0.25], ["Te", "2d", "2/3", "1/3", 0.25], ["O", "12i", -0.0039, 0.3583, 0.1322]], "relaxed_in": "r²SCAN", "starting_structure": "a calculated one from the Alexandria database"}, "ground_state": {"method": "r²SCAN", "program": "The DFT code, and the DFT code for spin–orbit coupling, in r²SCAN's locally collinear form", "energy_above_hull_meV_per_atom": 86, "magnetic_order": "ferrimagnetic"}, "notes_on_the_results": {"notes": ["With 2% less and more volume (steps of 0.02 in ln V), and the shape and atoms relaxed, in the same magnetic order, the pressure changes by +2.57 and −2.29 GPa, which is a bulk modulus of 122 GPa. Each 1% of volume changes a by 0.16% and c by 0.69%.", "The remaining notes are on the crystal's structure and ground state.", "Spin–orbit coupling takes the ground state's density of states at the Fermi level from 0.34 to 0.10 per eV per atom. The states vary steeply with energy near the Fermi level, so their average can be far from the density at that level itself.", "With spin–orbit coupling, Ir's spin density can point many ways within each atom, and r²SCAN has no unique form for that. The run with it takes the locally collinear form, which follows the spin's direction at each point. The gap and Ir's spin can depend strongly on that choice, and on the code. The projected form, which is the DFT code's default and takes only the spin along one axis, tends to give narrower gaps, and the multicollinear form wider ones. None is known to be the most accurate."]}, "run_times": {"this_property": ["r²SCAN relaxation in a fixed cell, 9 runs (18 atoms, 432 k-points, spin-polarised): from 81 s (3 steps) to 2.8 min (7 steps) on 16 vCPUs (Intel Xeon), summing to 19 min."]}}